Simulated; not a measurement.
{"formula": "HfSnF6", "space_group": "P2/c", "property": "Mössbauer parameters", "of": {"nucleus": "119Sn"}, "method": {"name": "r²SCAN+rVV10", "program": "dft", "known_error": "In our tests its isomer shifts missed 27 measured ones by 0.12 mm/s on average, and its splittings were typically a quarter off, and too large for tin(II)."}, "notes": ["The parameters are for atoms at rest. Velocities are for the γ ray of 23.87 keV. The splitting has the sign of eQVzz, for the excited level's tabulated quadrupole moment Q of −132 mb (Stone, IAEA, INDC(NDS)-0833, 2021).", "The isomer shift is against CaSnO₃ or SnO₂, from the density at the nucleus by a straight line that is fitted to the measured shifts of 27 sites. How well it ranks similar crystals hasn't been tested.", "Spin–orbit coupling is left out, which can move the gradients at and beside Hf and Sn. In our tests it moved some heavy elements' by next to nothing, and Bi's in Bi₂Se₃ by over half.", "The remaining notes are on the crystal's structure and ground state.", "The gap of a halide in r²SCAN+rVV10 is typically 25 to 35% too narrow, by our tests."], "caution": "The crystal's structure or ground state is in some doubt; see the notes after the results.", "values": {"sites": {"Sn": {"isomer_shift_mm_per_s": 4.19, "quadrupole_splitting_mm_per_s": 0.97, "Vzz_1e21_V_per_m2": -11.5, "asymmetry": 0.26, "Vzz_axis": "along b"}}}, "structure": {"cell": {"a": 6.585, "b": 5.128, "c": 7.276, "beta": 119.88}, "sites": [["Hf", "2e", 0, 0.0206, 0.25], ["Sn", "2f", 0.5, 0.5297, 0.25], ["F", "4g", 0.1072, 0.1939, 0.0266], ["F", "4g", 0.2343, 0.3066, 0.4151], ["F", "4g", 0.3067, 0.1682, 0.81]], "relaxed_in": "r²SCAN+rVV10", "starting_structure": "a guess, made by putting other elements into another crystal's structure, and relaxing or resizing it with learned potentials"}, "ground_state": {"method": "r²SCAN+rVV10", "program": "dft", "energy_above_hull_meV_per_atom": 0, "magnetic_order": "none"}, "notes_on_the_results": {"notes": ["By Löwdin's projections, Sn's valence shell holds 1.84 s and 0.98 p electrons, of which the p orbital along the axis of Vzz holds 0.39 electrons, and the two across it 0.30 each on average. These counts move charge from anions to cations, so they compare only between sites with like neighbours, and to about 0.03 electron. In our tests an imbalance of under 0.2 electron followed the gradient poorly. In a few test crystals an s electron was worth about +3.6 mm/s of shift, and a p electron −0.4.", "The remaining notes are on the crystal's structure and ground state.", "Learned potentials relaxed some other structures of this formula and put them higher, and DFT didn't calculate them, so one may still be lower."]}, "run_times": {"this_property": ["r²SCAN+rVV10 single point with electric field gradients (16 atoms, 180 k-points): 10 s on 16 vCPUs (AMD EPYC).", "r²SCAN+rVV10 single point (16 atoms, 180 k-points): 13 s on 16 vCPUs (AMD EPYC).", "Together these used 6.1 vCPU-minutes."]}}